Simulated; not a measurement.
{"formula": "Ba3In4O9", "space_group": "R32", "property": "effective masses", "method": {"name": "r²SCAN without spin–orbit coupling or phonons, as the bare bands' conductivity masses, averaged over each edge's carriers at 300 K", "program": "The DFT code and BoltzTraP2 26.3.1", "known_error": "In our tests against HSE06 with spin–orbit coupling, r²SCAN's mean masses were 8% off for the electrons of 12 semiconductors and 13% off for the holes of nine, which were mostly too light."}, "notes": ["A carrier's mass is the harmonic mean over directions.", "The distance to the next band is the least at one k-point, among the states within 0.1 eV of the edge.", "Coordinates of k are in the reciprocal axes of the conventional cell.", "The remaining notes are on the crystal's structure and ground state.", "The gap of an oxide of Zn, Cd, In or tetravalent Sn in r²SCAN is often half the real one."], "caution": "Some of these results are doubtful; see the notes after them.", "values": {"electron_mass_mₑ": 0.28, "electron_masses_by_direction_mₑ": {"in the ab plane": 0.3, "along c": 0.26}, "electron_density_of_states_mass_mₑ": 0.28, "effective_density_of_conduction_states_at_300_K_per_cm3": 3.7e+18, "conduction_bottom_at": "Γ", "distance_to_the_next_conduction_band_eV": 2.56, "hole_mass_mₑ": 2.5, "hole_masses_by_direction_mₑ": {"in the ab plane": 1.8, "along c": 12}, "hole_density_of_states_mass_mₑ": 11, "effective_density_of_valence_states_at_300_K_per_cm3": 9.4e+20, "valence_top_at": "zone-boundary point k = (0.5, 0, 0.5)", "distance_to_the_next_valence_band_eV": 0.0}, "structure": {"cell": {"a": 5.911, "c": 24.474}, "sites": [["Ba", "3a", 0, 0, 0], ["Ba", "6c", 0, 0, 0.4196], ["In", "6c", 0, 0, 0.1593], ["In", "6c", 0, 0, 0.2822], ["O", "9d", 0.4592, 0, 0], ["O", "18f", 0.0131, 0.5404, 0.4434]], "relaxed_in": "r²SCAN", "starting_structure": "a calculated one, made by putting other elements into a structure from the Materials Project or the Crystallography Open Database and relaxing it with the learned potential PET-OMat"}, "ground_state": {"method": "r²SCAN", "program": "dft", "energy_above_hull_meV_per_atom": 18, "magnetic_order": "none"}, "notes_on_the_results": {"notes": ["HSE06 puts the valence top at Γ, so the holes' masses may differ from these."]}, "run_times": {"this_property": ["r²SCAN single point with band energies (16 atoms, 49 k-points, bands at 28 k-points): 21 s on 4 vCPUs (AMD EPYC).", "r²SCAN single point with band energies, 5 runs (16 atoms, 49 k-points): from 17 s (bands at 55 k-points) to 71 s (bands at 320 k-points) on 16 vCPUs, summing to 3.2 min.", "BoltzTraP2, band interpolation and Boltzmann transport (16 atoms, 10 bands, 480 irreducible k-points): 15 s on 4 vCPUs (AMD EPYC).", "Together these used 54 vCPU-minutes."]}}